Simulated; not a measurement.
{"formula": "La2PuS5", "space_group": "Pnma", "property": "Bader charges", "method": {"name": "r²SCAN, with Bader's analysis of the density", "program": "our DFT code", "known_error": "In our tests on over 100 crystals, our DFT code's and VASP's mean charges of an element differed by 0.01 e in the median, and by about 0.3 e at most, in perchlorates, where our DFT code's match a calculation with all the electrons."}, "notes": ["Sites are numbered by element in the order of the structure's list, and are given only where an element's atoms differ by 0.05 e or more.", "A Bader charge is not an oxidation state: in a salt it's usually smaller, and in an alloy it also counts how the atoms share the space.", "Our own script averages the atoms' charges, and gives any maximum of the density on a bond between two like atoms of a non-metal or metalloid to those atoms.", "The values leave out spin–orbit coupling.", "The remaining notes are on the crystal's structure and ground state.", "A partly filled 5f shell has several states in r²SCAN, and a calculation can end in one that is up to 0.1 eV per atom above the lowest, with another gap and another ranking of the magnetic orders.", "r²SCAN puts the filled 5f levels of plutonium too high and the empty ones too low, so the real gap may be much wider than r²SCAN's.", "r²SCAN can choose the wrong magnetic order, or give one to a crystal that really has none."], "caution": "The crystal's structure or ground state is in some doubt; see the notes after the results.", "structure": {"cell": {"a": 11.953, "b": 8.287, "c": 7.579}, "sites": [["La", "8d", 0.1738, 0.0017, 0.0369], ["Pu", "4c", 0.0051, 0.25, 0.5549], ["S", "4c", 0.0024, 0.25, 0.9484], ["S", "4c", 0.1914, 0.25, 0.3417], ["S", "4c", 0.289, 0.25, 0.8186], ["S", "8d", 0.0891, 0.5343, 0.6697]], "relaxed_in": "r²SCAN", "starting_structure": "a calculated one from the Alexandria database"}, "values": {"mean_charges_e": {"La": 1.93, "Pu": 1.98, "S": -1.17}, "charges_of_unlike_sites_e": {"S1": -1.21, "S2": -1.22, "S3": -1.22, "S4": -1.1}, "mean_basin_volumes_Å3": {"La": 20.4, "Pu": 18.3, "S": 25.7}}, "ground_state": {"method": "r²SCAN", "program": "our DFT code", "energy_above_hull_meV_per_atom": 0, "magnetic_order": "ferromagnetic", "kind_of_order_is_decided_in_this_method": false}, "notes_on_the_results": {"notes": ["The remaining notes are on the crystal's structure and ground state.", "The ground state's moments on plutonium are the spins alone, without the orbital moments that spin–orbit coupling brings. The real moments on plutonium, and their order, may be quite different, or they may vanish.", "The magnetic order is undecided, since an order that lay near or below parallel spins in rougher runs has no final run on this structure.", "A distortion to a lower symmetry strains the crystal by up to 0.2% and shifts atoms by up to 0.04 Å, which is averaged out in the structure that is given.", "The ground state's band edges weren't searched for again with spin–orbit coupling, so its gap with that may be too wide."]}, "run_times": {"this_property": ["Our DFT code, r²SCAN single point with Bader charges (64 atoms, 36 k-points, spin-polarised): 11 min on 16 vCPUs (Intel Xeon)."]}}